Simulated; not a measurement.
{"series": "Loss of an alkene from X in TaCl4X, in the gas", "what_changes": "the ligand X", "about": "These values are gathered from the members' own records, and the series may have further members that aren't given here. A pair of members is compared in the methods that have both. The methods disagree on it if two put it in opposite orders, each by more than any stated margin, and it's otherwise too close to tell if one is within that margin. Signs are counted likewise. A percentage is null where the mean size is within the margin. Agreement between methods doesn't show that they're right.", "quantities": [{"quantity": "the reaction's enthalpy at 298 K, in kJ/mol", "methods_and_checks": ["Single points, in Gaussian bases, on PBE0-D3(BJ) structures, with shared vibrational and spin–orbit terms. CCSD(T) is in a triple-zeta basis, with MP2's correction to quadruple zeta. A member may never have been made. The check that follows covers only the members that are marked as within it. On 16 measured enthalpies of reductive elimination (of H2, CH4, SiH4 or a halogen, mostly from groups 13 and 14), ωB97M-V is off by a mean of 11 kJ/mol (3.7%), and passes the marks that were set beforehand."], "members": [{"member": "TaCl4(NHEt) (X = NHEt, ethylamido)", "ωB97M-V": 72.7, "PBE0-D3(BJ)": 88.0, "r²SCAN-D4": 77.4, "ωB97M(2)": 78.7, "CCSD(T)": 73.6}, {"member": "TaCl4(NHiPr) (X = NHiPr, isopropylamido)", "ωB97M-V": 74.3, "PBE0-D3(BJ)": 86.1, "r²SCAN-D4": 76.2, "ωB97M(2)": 81.8, "CCSD(T)": 77.9}, {"member": "TaCl4(NHtBu) (X = NHtBu, tert-butylamido)", "ωB97M-V": 61.5, "PBE0-D3(BJ)": 69.0, "r²SCAN-D4": 58.8, "ωB97M(2)": 69.3, "CCSD(T)": 66.5}, {"member": "TaCl4(NEtMe) (X = NEtMe, ethylmethylamido)", "ωB97M-V": 84.1, "PBE0-D3(BJ)": 98.5, "r²SCAN-D4": 88.7, "ωB97M(2)": 89.8, "CCSD(T)": 83.2}, {"member": "TaCl4(NEt2) (X = NEt2, diethylamido)", "ωB97M-V": 81.3, "PBE0-D3(BJ)": 95.8, "r²SCAN-D4": 85.5, "ωB97M(2)": 87.0, "CCSD(T)": 80.6}, {"member": "TaCl4(NiPr2) (X = NiPr2, diisopropylamido)", "ωB97M-V": 67.5, "PBE0-D3(BJ)": 77.6, "r²SCAN-D4": 66.2, "ωB97M(2)": 74.2, "CCSD(T)": 69.2}, {"member": "TaCl4(OEt) (X = OEt, ethoxo)", "ωB97M-V": 82.3, "PBE0-D3(BJ)": 95.2, "r²SCAN-D4": 87.2, "ωB97M(2)": 88.5, "CCSD(T)": 82.7}, {"member": "TaCl4(OiPr) (X = OiPr, isopropoxo)", "ωB97M-V": 90.1, "PBE0-D3(BJ)": 99.3, "r²SCAN-D4": 92.1, "ωB97M(2)": 98.0, "CCSD(T)": 93.2}, {"member": "TaCl4(OtBu) (X = OtBu, tert-butoxo)", "ωB97M-V": 96.0, "PBE0-D3(BJ)": 100.5, "r²SCAN-D4": 93.7, "ωB97M(2)": 104.6, "CCSD(T)": 100.8}, {"member": "TaCl4(StBu) (X = StBu, tert-butanethiolato)", "ωB97M-V": 68.1, "PBE0-D3(BJ)": 80.0, "r²SCAN-D4": 72.1, "ωB97M(2)": 76.4, "CCSD(T)": 73.4}], "agreement": {"margin": 4.0, "all methods": {"on_each_member's_sign": {"agree": 10, "disagree": 0}, "on_each_pair's_order": {"agree": 33, "disagree": 0, "too_close_to_tell": 12}}, "PBE0-D3(BJ) against ωB97M-V": {"on_each_member's_sign": {"agree": 10, "disagree": 0}, "on_each_pair's_order": {"agree": 36, "disagree": 0, "too_close_to_tell": 9}, "mean_difference": 11.2, "mean_absolute_difference_as_percent_of_the_mean_size": 14.4, "mean_absolute_difference_in_changes_between_members_as_percent_of_their_mean_size": 30.9}, "r²SCAN-D4 against ωB97M-V": {"on_each_member's_sign": {"agree": 10, "disagree": 0}, "on_each_pair's_order": {"agree": 38, "disagree": 0, "too_close_to_tell": 7}, "mean_difference": 2.0, "mean_absolute_difference_as_percent_of_the_mean_size": 4.2, "mean_absolute_difference_in_changes_between_members_as_percent_of_their_mean_size": 26.7}, "ωB97M(2) against ωB97M-V": {"on_each_member's_sign": {"agree": 10, "disagree": 0}, "on_each_pair's_order": {"agree": 39, "disagree": 0, "too_close_to_tell": 6}, "mean_difference": 7.04, "mean_absolute_difference_as_percent_of_the_mean_size": 9.1, "mean_absolute_difference_in_changes_between_members_as_percent_of_their_mean_size": 10.2}, "CCSD(T) against ωB97M-V": {"on_each_member's_sign": {"agree": 10, "disagree": 0}, "on_each_pair's_order": {"agree": 37, "disagree": 0, "too_close_to_tell": 8}, "mean_difference": 2.32, "mean_absolute_difference_as_percent_of_the_mean_size": 3.4, "mean_absolute_difference_in_changes_between_members_as_percent_of_their_mean_size": 21.8}}}, {"quantity": "the saddle point's enthalpy over the separate reactants at 298 K, in kJ/mol", "methods_and_checks": ["Single points, in Gaussian bases, on PBE0-D3(BJ) structures, with shared vibrational and spin–orbit terms. CCSD(T) is in a triple-zeta basis, with MP2's correction to quadruple zeta. A member may never have been made. The check that follows covers only the members that are marked as within it. A check on 9 measured activation energies (of β-hydride elimination from alkyls of B, Al and Ga, and of the decay of SiH4, Si2H6 and GeH4) missed its marks, as only 5 gave a saddle in PBE0. With ωB97M-V added for such saddles, 9 of the same cases give one, and ωB97M-V is off by a mean of 10 kJ/mol (6.3%), and most on Si2H6, whose saddle lies under its products. Its changes between like molecules are 83% off, and too few are clear for a verdict."], "members": [{"member": "TaCl4(NHEt) (X = NHEt, ethylamido)", "ωB97M-V": 273.4, "PBE0-D3(BJ)": 278.4, "r²SCAN-D4": 268.5, "ωB97M(2)": 273.0, "CCSD(T)": 274.6}, {"member": "TaCl4(NHiPr) (X = NHiPr, isopropylamido)", "ωB97M-V": 225.5, "PBE0-D3(BJ)": 236.7, "r²SCAN-D4": 226.6, "ωB97M(2)": 229.5, "CCSD(T)": 234.6}, {"member": "TaCl4(NEtMe) (X = NEtMe, ethylmethylamido)", "ωB97M-V": 262.2, "PBE0-D3(BJ)": 266.4, "r²SCAN-D4": 257.1, "ωB97M(2)": 259.1, "CCSD(T)": 260.5}, {"member": "TaCl4(NiPr2) (X = NiPr2, diisopropylamido)", "ωB97M-V": 191.7, "PBE0-D3(BJ)": 199.9, "r²SCAN-D4": 187.6, "ωB97M(2)": 192.0, "CCSD(T)": 197.8}, {"member": "TaCl4(OEt) (X = OEt, ethoxo)", "ωB97M-V": 196.1, "PBE0-D3(BJ)": 206.6, "r²SCAN-D4": 197.1, "ωB97M(2)": 189.6, "CCSD(T)": 195.0}, {"member": "TaCl4(OiPr) (X = OiPr, isopropoxo)", "ωB97M-V": 150.7, "PBE0-D3(BJ)": 161.0, "r²SCAN-D4": 150.5, "ωB97M(2)": 147.9, "CCSD(T)": 156.0}], "agreement": {"margin": 4.0, "all methods": {"on_each_member's_sign": {"agree": 6, "disagree": 0}, "on_each_pair's_order": {"agree": 14, "disagree": 0, "too_close_to_tell": 1}}, "PBE0-D3(BJ) against ωB97M-V": {"on_each_member's_sign": {"agree": 6, "disagree": 0}, "on_each_pair's_order": {"agree": 15, "disagree": 0}, "mean_difference": 8.23, "mean_absolute_difference_as_percent_of_the_mean_size": 3.8, "mean_absolute_difference_in_changes_between_members_as_percent_of_their_mean_size": 6.3}, "r²SCAN-D4 against ωB97M-V": {"on_each_member's_sign": {"agree": 6, "disagree": 0}, "on_each_pair's_order": {"agree": 15, "disagree": 0}, "mean_difference": -2.03, "mean_absolute_difference_as_percent_of_the_mean_size": 1.3, "mean_absolute_difference_in_changes_between_members_as_percent_of_their_mean_size": 6.2}, "ωB97M(2) against ωB97M-V": {"on_each_member's_sign": {"agree": 6, "disagree": 0}, "on_each_pair's_order": {"agree": 14, "disagree": 0, "too_close_to_tell": 1}, "mean_difference": -1.42, "mean_absolute_difference_as_percent_of_the_mean_size": 1.3, "mean_absolute_difference_in_changes_between_members_as_percent_of_their_mean_size": 7.6}, "CCSD(T) against ωB97M-V": {"on_each_member's_sign": {"agree": 6, "disagree": 0}, "on_each_pair's_order": {"agree": 14, "disagree": 0, "too_close_to_tell": 1}, "mean_difference": 3.15, "mean_absolute_difference_as_percent_of_the_mean_size": 1.9, "mean_absolute_difference_in_changes_between_members_as_percent_of_their_mean_size": 9.3}}}]}